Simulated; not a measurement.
{"molecule": "IF3", "what": "The cross section and rate for the ionisation of iodine trifluoride by electrons, with its polarisability, in the gas", "formula": "F3I", "about": "Each species is calculated as one molecule in vacuum, in its lowest form found. Molecules are chosen to fill series, and some have never been made.", "series": ["The ions of MF3, in the gas", "The ions of IFₙ, in the gas"], "method": {"structure": "The lowest form found of the neutral, a singlet, from starts that the learned potential OrbMol-v2 proposed. It was relaxed in ωB97X-D3(BJ), in PySCF.", "cross_section": "The binary-encounter-Bethe (BEB) model of Kim and Rudd (Phys. Rev. A 50, 3954), a formula with no fitted constant, on the binding and kinetic energies of Hartree–Fock orbitals from PySCF 2.15.1. Those are in def2-TZVP. The level with the largest share (91%) of the orbital that ωB97X-D3(BJ)'s ion lacks is moved to ωB97M-V's vertical ionisation energy, as is any that lies above that, and the others keep Hartree–Fock's energies, which are often too deep. The rates depend strongly on those levels, so they're rougher than the peak. It's the total over all the ions that a collision gives, but leaves out excitation followed by autoionisation. Orbitals of like energies are listed together. Atoms beyond Ne have that basis uncontracted, and SBKJC core potentials, after Huo and Kim (Chem. Phys. Lett. 319, 576). Ionisation from those cores is left out.", "on_G₀W₀'s_levels": "The same sum, on ωB97X-D3(BJ)'s orbitals in that basis, with their binding energies from PySCF's G₀W₀ (density-fitted, by analytic continuation), and with no level moved. Each estimates a band of the photoelectron spectrum, without spin–orbit coupling, though beyond about 20 eV a real band often breaks up into satellites. Levels that DFT puts deeper than 40 eV only keep DFT's energies, and are marked so. A level's make-up is Löwdin's, in the free atoms' orbitals.", "dipole_and_polarisability": "ωB97M-V without its VV10 term, in PySCF, with all electrons in x2c-TZVPPall and diffuse functions. The polarisability is the electronic part alone, from the dipole in small static fields."}, "checks_against_measurements": ["On 13 measured peak cross sections of main-group molecules (etchants, CO2 and halides of Si, Ga, Ge and Sn), BEB on Hartree–Fock's levels is off by a mean of 1.54 Å² (20.6%), and it misses the limits that were set beforehand (20% in values, 50% in their differences, and 85% of those with the right sign). Its mean signed error is -9.8%, and its largest is 3.71 Å². Its differences between related molecules are 38% off, and 10 of the 11 that are clearly not zero have the right sign. On those 13, BEB on G₀W₀'s levels is off by 22.7%, and misses the limits too. On 7 more (alcohols, oxides of nitrogen and C2H2), which are too few to judge, the two are off by 12.5% and 20.6%, or 16.1% and 19.5% with a rough value for SiMe4.", "The rates, and the cross sections away from the peak, aren't checked.", "On 240 measured photoelectron bands up to 20 eV, of 50 small closed-shell molecules with no metal (matched in order), G₀W₀ is off by a mean of 0.24 eV (1.6%) and at most 1.0 eV, which passes the limit of 3% that was set beforehand. On 58 measured first bands of closed shells, many with heavy atoms, G₀W₀ is off by a mean of 0.15 eV (1.3%) and at most 0.5 eV, which passes the limit of 3% that was set beforehand. Radicals' aren't checked.", "On 16 measured polarisabilities (of hydrides, halides, three metallocenes and OsO4), ωB97M-V is off by a mean of 0.31 Å³ (3.6%), which passes the limit of 6% that was set beforehand, as do its trends. It had no case like this one, so this counts as unchecked."], "vertical_ionisation_energy_eV": {"ωB97M-V": 11.28, "PBE0-D3(BJ)": 11.15, "r²SCAN-D4": 10.88, "B2GP-PLYP-D3(BJ)": 11.21, "CCSD(T)": 11.27}, "Hartree–Fock_orbitals_[binding_eV,kinetic_eV,electrons]": [[12.0, 32.8, 2, "moved to the ionisation energy"], [14.9, 69.3, 2], [17.1, 85.9, 4], [17.8, 80.9, 4], [19.0, 78.8, 2], [19.8, 64.1, 2], [19.8, 74.4, 2], [20.5, 69.6, 2], [27.1, 36.8, 2], [42.6, 103.0, 4], [44.6, 98.4, 2], [715.8, 1013.5, 6]], "BEB_cross_section_Å²": {"12 eV": 0.0696, "15 eV": 0.37, "20 eV": 1.15, "30 eV": 3.19, "50 eV": 5.37, "70 eV": 6.24, "100 eV": 6.58, "200 eV": 5.87, "500 eV": 3.79, "1000 eV": 2.39}, "its_peak": {"eV": 104, "Å²": 6.58}, "BEB_rate_coefficient_for_Maxwellian_electrons_m³_per_s": {"kT = 2 eV": {"value": 5.6e-17, "with_the_methods'_highest_and_lowest_ionisation_energies": [5.6e-17, 7e-17]}, "kT = 3 eV": {"value": 5.6e-16, "with_the_methods'_highest_and_lowest_ionisation_energies": [5.6e-16, 6.5e-16]}, "kT = 5 eV": {"value": 4.6e-15, "with_the_methods'_highest_and_lowest_ionisation_energies": [4.6e-15, 5e-15]}, "kT = 10 eV": {"value": 3.1e-14, "with_the_methods'_highest_and_lowest_ionisation_energies": [3.1e-14, 3.2e-14]}}, "on_G₀W₀'s_levels": {"G₀W₀_levels_[binding_eV,kinetic_eV,electrons,make-up]": [[11.3, 43.8, 2, "68% I 5p, 31% F 2p"], [13.7, 77.9, 2, "80% F 2p"], [14.6, 89.8, 2, "99% F 2p"], [15.1, 83.4, 4, "98% F 2p"], [15.5, 80.2, 2, "92% F 2p"], [16.5, 80.1, 2, "98% F 2p"], [17.2, 64.1, 2, "76% F 2p, 24% I 5p"], [18.1, 65.4, 4, "71% F 2p, 20% I 5p"], [24.4, 39.0, 2, "64% I 5s, 20% F 2p"], [36.3, 103.2, 4, "91% F 2s"], [38.2, 95.0, 2, "83% F 2s"], [674.0, 1012.9, 6, "100% F 1s", "DFT's"]], "BEB_cross_section_Å²": {"12 eV": 0.0558, "15 eV": 0.361, "20 eV": 1.64, "30 eV": 4.03, "50 eV": 6.48, "70 eV": 7.42, "100 eV": 7.73, "200 eV": 6.82, "500 eV": 4.37, "1000 eV": 2.74}, "its_peak": {"eV": 100, "Å²": 7.73}, "BEB_rate_coefficient_for_Maxwellian_electrons_m³_per_s": {"kT = 2 eV": 6.1e-17, "kT = 3 eV": 6.8e-16, "kT = 5 eV": 5.9e-15, "kT = 10 eV": 3.9e-14}, "agreement": "Its first level, at 11.30 eV, is within 1% of ωB97M-V's vertical ionisation energy without its spin–orbit shift. Its peak is 18% above that on Hartree–Fock's levels, and its rate at kT = 3 eV is 21% above theirs."}, "in_ωB97M-V": {"dipole_moment_D": 2.14, "mean_polarisability_Å³": 5.64}, "atoms_in_ωB97X-D3(BJ)_Å": "I 0.000 0.000 0.000; F 0.324 1.159 1.513; F -1.756 0.049 0.606; F -0.736 -1.148 -1.370", "run_times": ["ωB97X-D3(BJ) relaxations of a neutral species, with its vibrations, and its single points in four functionals and with spin–orbit coupling, and its ions at that structure, its Hartree–Fock orbitals and its dipole in small fields, in PySCF (4 atoms): 175 s on 4 vCPUs (AMD EPYC).", "ωB97X-D3(BJ) single points of a neutral and its cation, with the neutral's Hartree–Fock orbitals and G0W0 levels, in PySCF (4 atoms): 20 s on 4 vCPUs (AMD EPYC)."]}